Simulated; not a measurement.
{"formula": "Ba6AgZn5", "space_group": "Cmmm", "property": "orbital make-up of the electronic states", "method": {"name": "r²SCAN, with Löwdin's projections of the states", "program": "our DFT code", "known_error": "In our tests on 61 crystals, our DFT code and VASP agreed within 0.05 eV on a centre and 1 point on a share nine times in ten, but another choice of orbitals often changes a share by 10 to 60% of itself, and typically moves a centre by 0.1 eV, or by 0.3 for an early metal's d and 0.7 for a metal's p."}, "notes": ["Our DFT code projects the states on free atoms' orbitals, made orthogonal by Löwdin's method, and our own script averages over energy, so counts and shares are approximate.", "A shell's centre is the mean energy of the middle 80% of its filled states, over all its element's atoms, and its marks are the means around their 10% and 90% points. Its count includes its share of the bonds, so a formally empty shell has one too.", "In our tests against measurement (in arXiv:1505.05245 and arXiv:2007.11150), r²SCAN put the d states of Zn and Cd 1.6 to 3.2 eV too high.", "Energies are from the Fermi level, and states are counted down to −12 eV, or −17 for Ba 5p and Zn 3d. A shell may have gaps between its marks, so its centre is a mean and needn't be a level. Weight in a distant band can pull a mark far out, and the centre too.", "Densities of states are of both spins, and are converged to about 5%, except beside narrow peaks and in dips. Those at the Fermi level are averaged over about 0.1 eV, so beside a steep edge they take in its tail.", "The rest of the states lies in shells that aren't named, such as most elements' outer s, or in no orbital, as between the atoms. Most metals' empty p shells aren't projected on, so their neighbours' counts and shares take in part of that weight.", "The empty d shell of Ba is projected on for the shares, and not for the counts.", "The d shell of Ba is wide enough to take in part of the neighbours' states, so its weight at the Fermi level can be too high.", "These states are calculated without spin–orbit coupling, which would split Ba 5p."], "values": {"filled_shells": {"Ba 5p": {"electrons_per_atom": 6.0, "centre_eV": -14.12, "lower_mark_eV": -14.4, "upper_mark_eV": -13.8}, "Ag 4d": {"electrons_per_atom": 9.9, "centre_eV": -4.75, "lower_mark_eV": -4.8, "upper_mark_eV": -4.7}, "Zn 3d": {"electrons_per_atom": 10.0, "centre_eV": -7.2, "lower_mark_eV": -7.3, "upper_mark_eV": -7.1}}, "states_at_the_fermi_level_per_eV_per_atom": 0.8, "mean_states_per_eV_per_atom_in_ranges_from_the_fermi_level": {"−1.5 to 0 eV": 0.6, "−0.3 to 0 eV": 0.98, "0 to 0.3 eV": 0.71, "0 to 1.5 eV": 0.76}, "shares_at_the_fermi_level_percent": {"Ba 5d": 62, "the rest": 37}, "states_at_the_fermi_level_per_eV_per_atom_of_its_element": {"Ba 5d": 0.99, "Ag 4d": 0.036, "Zn 3d": 0.006}}, "structure": {"cell": {"a": 5.769, "b": 17.368, "c": 8.14}, "sites": [["Ba", "4k", 0, 0, 0.2508], ["Ba", "8n", 0, 0.3338, 0.2517], ["Ag", "2b", 0.5, 0, 0], ["Zn", "2c", 0.5, 0, 0.5], ["Zn", "4i", 0, 0.1731, 0], ["Zn", "4j", 0, 0.1653, 0.5]], "relaxed_in": "r²SCAN", "starting_structure": "a calculated one from the Alexandria database"}, "ground_state": {"method": "r²SCAN", "program": "our DFT code", "energy_above_hull_meV_per_atom": 37, "magnetic_order": "none"}, "notes_on_the_results": {"notes": ["Within 1.5 eV of the Fermi level the density of states, per eV and atom and averaged over about 0.1 eV, is highest (1.19) at +0.95 eV. It stays above half of that from −0.78 to +1.28 eV. Within 1.5 eV of the Fermi level it is lowest (0.079) at the lower end of that range."]}, "run_times": {"this_property": ["Our DFT code, r²SCAN single point with density of states, 2 runs (12 atoms, 245 k-points, 1,152-point k-mesh for the density of states): 58 to 59 s each on 16 vCPUs (AMD EPYC).", "Of these, the runs added for the analysis of the shells (methods run: r²SCAN) used 16 vCPU-minutes.", "Of these, the runs added for the analysis of the Fermi level (methods run: r²SCAN) used 15 vCPU-minutes.", "A calculation may also rest on runs that weren't added for it."]}}